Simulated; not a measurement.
{"formula": "Ag12Au3Sn", "space_group": "P4/mmm", "property": "relaxed structure and formation energy", "method": {"name": "r²SCAN", "program": "dft", "known_error": "On alloys and other crystals with few anions or none in our tests, it missed measured formation enthalpies by 0.05 eV per atom and volumes by 1.5% on average. Its competing phases and elements may have used any of our builds. Put on one zero, their energies agreed within 0.13 meV per atom in nine of ten, but about one magnetic run in fifty ended in another state."}, "notes": ["A learned potential took the relaxation's first steps, and DFT finished it. No distortion of lower symmetry was looked for, except any that an order of spins or orbitals brings, so the crystal may be unstable against one.", "The values with spin–orbit coupling rest on a further run, with no atom moved. All the others leave it out.", "The hull is built from a list of measured and predicted phases of these elements, in the same method. Most of those were relaxed by a learned potential and then loosely by DFT, which in a few left the potential's cell as it was.", "In our tests the cohesive energies of 22 transition metals missed by 0.4 eV per atom on average, and a compound carries its elements' errors in proportion.", "The states at the Fermi level are averaged over about 0.1 eV.", "A label such as Ag1 counts that element's sites, in the structure's order.", "The formation energy is relative to fcc Ag, fcc Au and grey Sn.", "Our list of phases has no other structure of this formula, so none was compared.", "r²SCAN puts grey tin, the reference for Sn, about 0.1 eV per atom too far below white tin, the metal (against the real difference in Mehl et al., arXiv:2010.07168). So a metal's formation energy can be about 0.1 eV too high for each Sn atom, as our fit to measured intermetallics also finds, with a wide scatter. That changes its energy above the hull only where elemental Sn is a competing phase."], "structure": {"cell": {"a": 4.149, "c": 16.443}, "sites": [["Ag", "1a", 0, 0, 0], ["Ag", "1b", 0, 0, 0.5], ["Ag", "2g", 0, 0, 0.2462], ["Ag", "4i", 0, 0.5, 0.1229], ["Ag", "4i", 0, 0.5, 0.3693], ["Au", "1c", 0.5, 0.5, 0], ["Au", "2h", 0.5, 0.5, 0.2454], ["Sn", "1d", 0.5, 0.5, 0.5]], "relaxed_in": "r²SCAN", "before_relaxation": {"source": "a calculated one from the Alexandria database", "space_group": "P4/mmm", "cell": {"a": 4.211, "c": 16.51}, "sites": [["Ag", "1a", 0, 0, 0], ["Ag", "1b", 0, 0, 0.5], ["Ag", "2g", 0, 0, 0.2459], ["Ag", "4i", 0, 0.5, 0.1229], ["Ag", "4i", 0, 0.5, 0.3697], ["Au", "1c", 0.5, 0.5, 0], ["Au", "2h", 0.5, 0.5, 0.2457], ["Sn", "1d", 0.5, 0.5, 0.5]]}}, "values": {"formation_energy_eV_per_atom": -0.03, "energy_above_hull_meV_per_atom": 18, "cohesive_energy_eV_per_atom": 3.03, "band_gap_eV": 0.0, "states_at_fermi_level_per_eV_per_atom": 0.27, "unenhanced_sommerfeld_coefficient_mJ_per_K2_per_mol_of_atoms": 0.63, "density_g_per_cm3": 11.75, "volume_Å3_per_atom": 17.7, "magnetic_order": "none", "formation_energy_with_spin_orbit_eV_per_atom": -0.028, "band_gap_with_spin_orbit_eV": 0.0, "states_at_fermi_level_with_spin_orbit_per_eV_per_atom": 0.26, "dimensions_of_bonding": 3, "is_polar": false, "nearest_neighbours_Å": {"Ag–Au": 2.89, "Ag–Ag": 2.9, "Ag–Sn": 2.93}, "neighbours": {"Ag1 and Ag3": "8 Ag at 2.90 Å and 4 Au at 2.93 Å [cuboctahedron]", "Ag2": "4 Sn at 2.93 Å and 8 Ag at 2.99 Å [cuboctahedron]", "Ag4": "4 Au (2 at 2.89 and 2 at 2.90 Å) and 8 Ag (4 at 2.90 and 4 at 2.93 Å) [cuboctahedron]", "Ag5": "8 Ag (2 at 2.90, 4 at 2.93 and 2 at 2.99 Å), 2 Au at 2.91 Å and 2 Sn at 2.99 Å [cuboctahedron]", "Au1 and Au2": "12 Ag at 2.89 to 2.93 Å [cuboctahedron]", "Sn": "12 Ag (4 at 2.93 and 8 at 2.99 Å) [cuboctahedron]"}, "lowest_mixture_of_other_formulas": [{"formula": "Ag8Au", "space_group": "I4/mmm", "share_of_atoms": 0.562, "formation_energy_eV_per_atom": -0.03, "structure_is_from": "Alexandria"}, {"formula": "Ag3Au", "space_group": "Pm-3m", "share_of_atoms": 0.333, "formation_energy_eV_per_atom": -0.059, "structure_is_from": "the Materials Project"}, {"formula": "Au2Sn3", "space_group": "Pnma", "share_of_atoms": 0.104, "formation_energy_eV_per_atom": -0.115, "structure_is_from": "our own calculations"}], "energy_above_that_mixture_meV_per_atom": 18}, "notes_on_the_results": {"notes": ["The relaxed crystal is itself among the listed phases, one from Alexandria.", "No lower state came from starting with parallel spins."]}, "run_times": {"relaxation_and_ground_state": ["The learned potential PET-MAD, first guess at the structure, which DFT may not use (16 atoms): 9 s on 4 vCPUs (Intel Xeon).", "r²SCAN single point, 4 runs (16 atoms): from 27 s (144 k-points, light settings) to 52 s (32 k-points, spin-polarised) on 4 vCPUs (Intel Xeon), summing to 2.8 min.", "r²SCAN single point (16 atoms, 768 k-points): 19 s on 16 vCPUs (Intel Xeon).", "r²SCAN relaxation, 2 runs (16 atoms): 19 s (243 k-points, 5 steps) and 41 s (768 k-points, 4 steps) on 16 vCPUs (Intel Xeon).", "r²SCAN single point with band energies (16 atoms, 196 k-points, bands at 102 k-points): 29 s on 16 vCPUs (Intel Xeon).", "r²SCAN single point with density of states (16 atoms, 98 k-points, 784-point k-mesh for the density of states): 19 s on 16 vCPUs (Intel Xeon).", "r²SCAN+SOC single point with density of states (16 atoms, 98 k-points, 784-point k-mesh for the density of states): 57 s on 16 vCPUs (Intel Xeon).", "Together these used 61 vCPU-minutes."]}}